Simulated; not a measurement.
{"formula": "SrAg4F12", "space_group": "Im-3m", "property": "Bader charges", "method": {"name": "r²SCAN, with Bader's analysis of the density", "program": "our DFT code", "known_error": "In our tests on over 100 crystals, our DFT code's and VASP's mean charges of an element differed by 0.01 e in the median, and by about 0.3 e at most, in perchlorates, where our DFT code's match a calculation with all the electrons."}, "notes": ["A Bader charge is not an oxidation state: in a salt it's usually smaller, and in an alloy it also counts how the atoms share the space.", "Our own script averages the atoms' charges, and gives any maximum of the density on a bond between two like atoms of a non-metal or metalloid to those atoms.", "Electrons between the atoms, as in an electride, count as an atom's unless the density has a maximum there."], "caution": "The crystal's structure or ground state is in some doubt; see the notes after the results.", "values": {"mean_charges_e": {"Ag": 1.44, "Sr": 1.76, "F": -0.63}, "mean_basin_volumes_Å3": {"Ag": 13.8, "Sr": 16.5, "F": 14.8}}, "structure": {"cell": {"a": 8.345}, "sites": [["Ag", "8c", 0.25, 0.25, 0.25], ["Sr", "2a", 0, 0, 0], ["F", "24h", 0, 0.2308, 0.2308]], "relaxed_in": "r²SCAN", "starting_structure": "a calculated one from the Alexandria database"}, "ground_state": {"method": "r²SCAN", "program": "our DFT code", "energy_above_hull_meV_per_atom": 36, "magnetic_order": "none"}, "notes_on_the_results": {"notes": ["The basins leave out 14% of the cell, where the density is under 0.001 electrons per bohr³.", "The remaining notes are on the crystal's structure and ground state.", "The crystal's relaxation began in space group Im-3 with 17 atoms in the primitive cell, and ended within 0.03 Å of the higher symmetry of space group Im-3m.", "By the formula's charges, there are holes on its Ag or its anions, which r²SCAN may spread too far. So the real crystal may have moments or a gap, as most other salts with such holes do in our calculations."]}, "run_times": {"this_property": ["Our DFT code, r²SCAN single point with Bader charges (17 atoms, 9×9×9 k-mesh): 10 s on 16 vCPUs (AMD EPYC)."]}}